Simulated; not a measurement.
{"formula": "AuCd3", "space_group": "P6_3cm", "property": "plasma frequency and Fermi velocity", "method": {"name": "r²SCAN", "program": "The DFT code and BoltzTraP2 26.3.1", "known_error": "In our tests on 28 metals, its plasma frequencies missed the measured ones by 13% in the median and were mostly too high, most of all in the magnets Fe and FeSn, at 1.7 and 2.6 times the measured."}, "notes": ["BoltzTraP2 interpolated the bands from 1600 irreducible k-points. The sums over the Fermi surface are at 300 K, without spin–orbit coupling. The plasma frequency is Drude's, unscreened. All electrons are taken to have one mean free path λ, which isn't calculated. Correlations that make electrons heavier are left out."], "caution": "The crystal's structure or ground state is in some doubt; see the notes after the results.", "structure": {"cell": {"a": 8.227, "c": 8.53}, "sites": [["Au", "6c", 0.3298, 0, 0], ["Cd", "2a", 0, 0, 0.0738], ["Cd", "4b", "1/3", "2/3", 0.4599], ["Cd", "6c", 0.298, 0, 0.3291], ["Cd", "6c", 0.364, 0, 0.6711]], "relaxed_in": "r²SCAN", "starting_structure": "a measured one from the Crystallography Open Database"}, "values": {"plasma_frequency_eV": 5.95, "rms_fermi_velocity_1e5_m_per_s": 11.6, "resistivity_times_mean_free_path_1e-16_ohm_m2": 17.0, "lowest_plasma_frequency_eV": 5.24, "highest_plasma_frequency_eV": 6.28, "resistivity_times_mean_free_path_along_best_axis_1e-16_ohm_m2": 15.8, "resistivity_times_mean_free_path_along_worst_axis_1e-16_ohm_m2": 20.0}, "ground_state": {"method": "r²SCAN", "program": "dft", "energy_above_hull_meV_per_atom": 0, "magnetic_order": "none"}, "notes_on_the_results": {"notes": ["The plasma frequency is 6.28 eV in the ab plane and 5.24 along c, with a root mean square of 5.95. On their own k-mesh, these sums have 0.21 states per eV and atom at the Fermi level.", "The resistivity times λ is 15.8 × 10⁻¹⁶ Ω m² in the ab plane and 20.0 along c, with a harmonic mean of 17.0.", "The remaining notes are on the crystal's structure and ground state.", "Learned potentials relaxed some other structures of this formula and put them higher, and DFT didn't calculate them, so one may still be lower."]}, "run_times": {"this_property": ["r²SCAN single point with band energies, 12 runs (24 atoms, 5×5×5 k-mesh): from 21 s (bands at 28 k-points) to 7.0 min (bands at 800 k-points) on 16 vCPUs, summing to 36 min.", "BoltzTraP2, band interpolation and Boltzmann transport, 6 runs (24 atoms, 8 bands): from 9 s (28 irreducible k-points) to 38 s (1,600 irreducible k-points) on 4 vCPUs (AMD EPYC), summing to 96 s.", "Together these used 9.7 vCPU-hours."]}}